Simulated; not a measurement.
{"formula": "Ce4CBr4Cl", "space_group": "C2/m", "property": "magnetic ground state among collinear orders", "method": {"name": "r²SCAN+U (U = 1 eV on Ce)", "program": "dft", "known_error": "On oxides and halides of Ce and uranium we have tested it on only two measured magnets, which are too few to give its error."}, "notes": ["The moments are spins alone, and a site's is that within a sphere whose radius is about 0.4 of its atom's shortest bond.", "A label such as Ce1 counts that element's sites, in the structure's order.", "The electrons with a U may settle in several states, and this is the lowest that a search found in this cell. The moment on Ce is the spin alone, without the orbital moment, which opposes the spin and is usually larger."], "caution": "Some of these results are doubtful; see the notes after them.", "structure": {"cell": {"a": 18.346, "b": 3.956, "c": 8.228, "beta": 103.62}, "sites": [["Ce", "4i", 0.1426, 0, 0.0805], ["Ce", "4i", 0.4981, 0, 0.2142], ["C", "2a", 0, 0, 0], ["Br", "4i", 0.3274, 0, 0.1791], ["Br", "4i", 0.3357, 0, 0.6392], ["Cl", "2c", 0, 0, 0.5]], "relaxed_in": "r²SCAN+U (U = 1 eV on Ce)", "starting_structure": "a calculated one from the Open Quantum Materials Database"}, "values": {"magnetic_order": "ferrimagnetic", "kind_of_order_is_decided_in_this_method": false, "net_moment_μB_per_formula_unit": 0.63, "magnetisation_T": 0.025, "site_moments_μB": {"Ce1": 1.04, "Ce2": -0.95}, "spin_polarisation_at_fermi_level_percent": -21, "list_of_orders": [{"order": "spins opposed in none of the Ce2–Ce2 pairs at 3.54 Å, all of the Ce1–Ce2 pairs at 3.67 Å, none of the Ce2–Ce2 pairs at 4.68 Å, all of the Ce1–Ce1 pairs at 4.86 Å, none of the Ce2–Ce2 pairs at 6.14 Å and none of the Ce1–Ce2 pairs at 6.35 Å", "energy_meV_per_magnetic_atom": -7.2}, {"order": "the ground state's order (spins opposed in none of the Ce2–Ce2 pairs at 3.54 Å, all of the Ce1–Ce2 pairs at 3.67 Å, none of the Ce2–Ce2 pairs at 4.68 Å, none of the Ce1–Ce1 pairs at 4.86 Å, none of the Ce2–Ce2 pairs at 6.14 Å and all of the Ce1–Ce2 pairs at 6.35 Å)", "energy_meV_per_magnetic_atom": -7.1}, {"order": "spins opposed in none of the Ce2–Ce2 pairs at 3.54 Å, all of the Ce1–Ce2 pairs at 3.67 Å, all of the Ce2–Ce2 pairs at 4.68 Å, none of the Ce1–Ce1 pairs at 4.86 Å, all of the Ce2–Ce2 pairs at 6.14 Å and all of the Ce1–Ce2 pairs at 6.35 Å", "energy_meV_per_magnetic_atom": -6.9}, {"order": "parallel spins", "energy_meV_per_magnetic_atom": 0}]}, "ground_state": {"method": "r²SCAN+U", "program": "dft", "energy_above_hull_meV_per_atom": 5}, "notes_on_the_results": {"notes": ["By their coarse meshes of k-points, the list's energies can be several meV off.", "The polarisation is averaged over about 0.1 eV, and is negative since it favours the minority spin.", "The lowest calculated mixture of competing phases rests on the fitted energy of Ce, with which that metal's compounds are usually off by 0.1 eV for each of its atoms, and seldom by over 0.3. Alloys and other metal-rich compounds of Ce are left out in r²SCAN+U, and one of them might lower the mixture.", "The magnetic order is undecided, since the lowest states are too close to rank with confidence. One of them has opposed spins and no net moment, and the values are for another. Spins are parallel out to 3.54 Å, and opposed in all of the Ce1–Ce2 pairs at 3.68 Å and in none of the Ce1–Ce1 pairs at 3.96 Å. The pairs that Br or Cl bridges at over 140° are Ce–Cl–Ce at 6.13 Å (180°), all parallel; and Ce–Br–Ce at 6.35 Å (171°), all opposed.", "No state is clearly lower than this one, of those found from 27 collinear starts. The list's distances and energies, per Ce, are from rougher runs with fewer k-points, on the structure relaxed from parallel spins. With the two compared states relaxed and with the full k-points, this state lies 5.3 meV per Ce below parallel spins. The list leaves out further states, from −6.7 up.", "The crystal comes out as a metal with its U, which suits insulators: a U favours moments, and an order of charges or orbitals that would open a gap can be missed."]}}